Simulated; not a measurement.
{"formula": "Tl2Cr2TeS6", "space_group": "C2/m", "property": "refractive index and optical absorption", "method": {"name": "r²SCAN by independent particles, moved to HSE06's gap, without excitons, local fields, phonons or spin–orbit coupling", "program": "dft", "known_error": "We have no test on magnets, and in our tests on 54 other crystals with direct gaps over 1.2 eV, it missed the refractive index measured below the gap by 3% on average."}, "notes": ["In a magnet one shift for all transitions is crude, and those within an ion's own shell, which colour many such crystals, are missing. If p, d or f levels of Tl and Te form a band edge, spin–orbit coupling mixes them, which can brighten a weak or forbidden transition, though not one that parity forbids.", "Spin–orbit coupling, which is left out, narrows the band gap by an estimated 0.10 eV, and may move the onsets by as much.", "HSE06 can open a false gap in a magnetic chalcogenide, pnictide or intermetallic compound of V, Cr, Fe, Co or Ni that is really a metal, or make a real gap far too wide: in one of our tests three times the measured one.", "The onsets share the error of HSE06's gap. In our tests on 44 magnetic insulators of 3d metals, HSE06 missed the measured gap, mostly an edge of absorption, by 0.7 eV on average, and was usually too wide.", "Coordinates of k are in the reciprocal axes of the conventional cell.", "The remaining notes are on the crystal's structure and ground state.", "r²SCAN can choose the wrong magnetic order, or give one to a crystal that really has none."], "caution": "Some of these results are doubtful; see the notes after them.", "values": {"refractive_index_at_long_wavelengths": 3.29, "electronic_permittivity": 10.8, "refractive_index_at_589_nm": 3.17, "refractive_index_at_589_nm_by_polarisation": {"at 37° from c": 2.94, "along b": 3.2, "at 23° from a": 3.39}, "birefringence_at_long_wavelengths": 0.216, "birefringence_at_589_nm": 0.45, "abbe_number": null, "onset_of_direct_absorption_at_1_per_μm_eV": 1.36, "onset_above_band_gap_eV": 0.32, "onset_of_direct_absorption_at_10_per_μm_eV": 1.57, "direct_absorption_at_589_nm_per_μm": 9.9, "efficiency_of_an_ideal_solar_cell_0.5_μm_thick_by_direct_absorption_percent": 23.3}, "structure": {"cell": {"a": 6.316, "b": 10.958, "c": 7.759, "beta": 104.65}, "sites": [["Tl", "4g", 0, 0.1603, 0], ["Cr", "4h", 0, 0.3328, 0.5], ["Te", "2c", 0, 0, 0.5], ["S", "4i", 0.3032, 0, 0.3188], ["S", "8j", 0.2352, 0.1781, 0.6813]], "relaxed_in": "r²SCAN", "starting_structure": "a calculated one from the Alexandria database"}, "ground_state": {"method": "r²SCAN", "program": "dft", "energy_above_hull_meV_per_atom": 35, "magnetic_order": "ferromagnetic"}, "notes_on_the_results": {"notes": ["Every transition is moved up by 0.62 eV, which makes the least direct gap 1.36 eV, as in HSE06. The band gap in HSE06 is 1.04 eV, and without phonons nothing is absorbed between the two.", "The transition across r²SCAN's least direct gap, at a point near k = (0.31, 0.93, −0.14), is weak: its Kane energy 2|p|²/m is 0.39 eV, as a mean over polarisations. The first transition at that point whose mean Kane energy is 1 eV or more lies 1.78 eV higher.", "The polarisations' onsets lie close together: their spread, from where one reaches 1 per μm to where all do, is 0.06 eV.", "Up to 8 eV, the mean ε₂, smoothed by 0.1 eV, has peaks of 6.8 at 1.8 eV and 14 at 4.3 eV.", "Light of 589 nm lies above the direct gap, so the index there is the real part of a complex one, which we haven't tested and which can change fast with the wavelength. The mean index rises by 0.6806 from 656 to 486 nm, for an Abbe number of 3.2, which doesn't count, since the crystal absorbs at or near those wavelengths.", "Sunlight (AM1.5G) offers 46.1 mA/cm² above the band gap of 1.04 eV, of which a film 500 nm thick on a mirror, with no reflection at its front, absorbs 34.1 by direct transitions. With only the radiative loss of a perfect absorber with that gap, a film's efficiency would be 23.3%. With so indirect a gap a real film also absorbs with a phonon's help, as silicon does, and could be far more efficient.", "The remaining notes are on the crystal's structure and ground state.", "The gap depends on the magnetic order: on the k-points of the final runs in r²SCAN, an order with opposed spins at +2.9 meV per Cr has a gap about 0.4 eV wider than the given order's.", "Without a U, the gap in r²SCAN of a compound with moments on an open d shell can be several times too narrow."]}, "run_times": {"this_property": ["HSE06 single point with band energies (11 atoms, 30 k-points, bands at 10 k-points, spin-polarised): 49 s on 16 vCPUs (Intel Xeon).", "r²SCAN single point with independent-particle optics (11 atoms, 160 k-points, 80-point k-mesh for the optics, 115 bands, k·p interpolation between the k-points, spin-polarised): 98 s on 16 vCPUs (Intel Xeon).", "r²SCAN single point with independent-particle optics (11 atoms, 160 k-points, 1 k-point for the optics, 27 empty bands, spin-polarised): 40 s on 16 vCPUs (Intel Xeon).", "Together these used 50 vCPU-minutes."]}}